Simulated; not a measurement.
{"subject": "Diffusion of one Sb adatom on Pt(100)", "series": ["Adatoms on Pt(100), in which the adatom changes", "Sb adatoms on metals' fcc (100) faces, in which the substrate's metal changes"], "substrate": "The cell has Pt₈₀ and one adatom, in 11.10 × 11.10 Å at 90°, and is 23.4 Å high. It was cut from the fcc crystal (a = 3.926 Å in r²SCAN+rVV10), with close-packed rows along x, and its lowest 32 atoms are held. The clean slab was relaxed in each semilocal method, also from one random shake, which found nothing lower by over 0.02 eV. No other reconstruction was tried, whatever the real face does.", "method": {"r²SCAN+rVV10": "Plane-wave PAW in the DFT code, with a cutoff of 570 eV (the middle of a smooth one), 3 × 3 k-points centred on Γ, Gaussian smearing of 0.15 eV extrapolated to zero, and a dipole correction. Sites and saddles were run without spin, unless a test of each found a lower magnetic state. Each site and saddle is converged to 0.03 eV/Å on DFT's own forces, and each saddle's DFT curvature along its path is negative or nearly zero, unless a doubt says otherwise. Forces had an SCF tolerance of 1e-6 eV an atom, which is looser than the default. Each energy had the default, and the program's search for lower electronic states.", "PBEsol": "Converged in the same way at its own lattice constant (-0.2%), with a cutoff of 420 eV. Its points began at r²SCAN+rVV10's, and it had no search of its own for other sites or paths.", "RPBE": "Converged in the same way at its own lattice constant (+1.7%), with a cutoff of 420 eV. Its points began at r²SCAN+rVV10's, and it had no search of its own for other sites or paths.", "search": "The learned potential PET-MAD-S v1.6.0, corrected to this case's 7 r²SCAN+rVV10 points, proposed the structures. From 5 unlike places it found 1 site and traced 1 path between sites. Exchange with the surface's atoms isn't covered. Every energy here is DFT's, but which sites a saddle joins, and the stability of each point in other directions, rest on that corrected potential.", "left_out": "The energies have no zero-point or thermal part, and no spin–orbit coupling. The cell is neutral, and the surface has no defects but those named."}, "known_errors": ["Against 87 measured barriers on flat faces, mostly of metals, r²SCAN+rVV10's median error is 26% (0.08 eV), more often too high than too low, which misses our mark of 20%. Between cases that share an adatom or a substrate and differ by over 0.1 eV, it has the right order in 169 of 186 pairs, with a mean error of 47% of the mean difference. The measurements have errors too, and those of different laboratories sometimes differ severalfold. On the 67 that all three have, the median errors are 25% in r²SCAN+rVV10, 26% in PBEsol and 19% in RPBE.", "Against 26 measured adsorption energies of metal atoms, nearly all on metals, r²SCAN+rVV10's median error is 26% (0.53 eV; always guessing the measured median gives 15%), and it binds too strongly in 21. That misses our mark of 10%.", "A harder search from other starts, begun on another potential, was made for 24 random cases of this sort. It changed none of 31 barriers by over 0.03 eV, and 2 more had a value in only one of the searches. Rearranged structures are only met by chance, and it met one over 0.1 eV below the usual search's lowest in 1 of those cases. In one its lowest site was 1.6 eV (20%) higher.", "In 15 random cases on flat metals, two more layers with a finer k-mesh and more vacuum changed barriers by a mean of 0.01 eV (2% of their mean size) and at most 0.03 eV, and adsorption energies by a mean of 0.04 eV (1% or less of their mean size) and at most 0.14 eV. In 1 case the larger cell gave no barrier. In one more the two cells' lowest sites were unlike structures, 2.8 eV apart.", "In 11 random cases on flat metals, a wider cell changed barriers by a mean of 0.01 eV (3% of their mean size) and at most 0.07 eV, and adsorption energies by a mean of 0.04 eV (1% of their mean size) and at most 0.11 eV. In one more the two cells' lowest sites were unlike structures, 1.1 eV apart."], "meanings": "An adsorption energy is from the clean slab and the free atom, and is negative where the atom binds. A barrier for hopping is the highest saddle on the lowest route that was found from the adatom's lowest site to a copy of it, less that site's energy. A structure counts as rearranged, and not as a site, if an atom of the slab has left its place, or if the adatom lies over 2 Å below where it would touch the slab from above (by covalent radii).", "energies_eV": {"barrier for hopping, in the easiest direction": {"r²SCAN+rVV10": 1.222, "PBEsol": 1.219, "RPBE": 1.091}, "adsorption energy": {"r²SCAN+rVV10": -6.004, "PBEsol": -6.15, "RPBE": -5.01}}, "agreement_between_methods": ["The barrier for hopping spans 0.131 eV among these 3 methods, or 11% of their mean size.", "The adsorption energy spans 1.140 eV among these 3 methods, or 20% of their mean size.", "They agree on the sign of each energy that more than one of them gives."], "rates_per_second": {"about": "At 25, 100, 250 and 400 °C, for crossing one copy of that saddle from the site that its barrier counts from, by transition-state theory with no tunnelling or recrossing. Every method takes r²SCAN+rVV10's prefactors, which treat the adatom alone, on a held slab, as a quantum harmonic oscillator. The prefactors haven't been checked against measurements, and an error of 0.1 eV in a barrier changes a rate 49-fold at 25 °C and 5.6-fold at 400 °C.", "hopping, in the easiest direction": {"prefactor": "2.6e12, 2.6e12, 2.6e12, 2.6e12 (from vibrations of 3.5, 3.5 and 5.0 THz at the site, and 4.0 and 5.8 THz across the saddle)", "r²SCAN+rVV10": "5.7e-9, 8.1e-5, 4.4e0, 1.8e3", "PBEsol": "6.4e-9, 8.9e-5, 4.7e0, 1.9e3", "RPBE": "9.4e-7, 4.8e-3, 8.0e1, 1.8e4", "fastest_over_slowest": "1.6e2, 59, 18, 9.6"}}, "routes_in_r²SCAN+rVV10": {"barrier for hopping, in the easiest direction": "Routes of this height span the whole plane. On the corrected potential one of them has 1 move, of 2.8 Å, and advances by (-2.8, 0.0) Å."}, "sites_and_saddles_in_r²SCAN+rVV10": {"lowest site": {"place": "a fourfold hollow", "nearest_neighbours_A": "1 Pt at 2.62, 3 Pt at 2.63", "height_over_the_clean_slab's_outermost_atom_A": 1.76, "most_displaced_atom_of_the_slab": "Pt, by 0.12 Å", "adatom's_Bader_charge_e": 0.78, "adatom's_Hirshfeld_moment_muB": 0.0, "change_in_the_work_function_eV": -0.29, "atoms_around_the_adatom_A": "Sb 0.00 0.00 0.00; Pt 1.44 1.44 -1.66; Pt 1.44 -1.44 -1.66; Pt -1.44 1.44 -1.66; Pt -1.44 -1.44 -1.66; Pt 0.00 0.00 -3.65"}, "saddle of the hop": {"energy_over_the_lowest_site_eV": 1.222, "place": "a bridge", "nearest_neighbours_A": "2 Pt at 2.48", "height_over_the_clean_slab's_outermost_atom_A": 2.03, "most_displaced_atom_of_the_slab": "Pt, by 0.17 Å", "adatom's_Bader_charge_e": 0.75, "adatom's_Hirshfeld_moment_muB": 0.0, "change_in_the_work_function_eV": -0.43, "adatom's_rough_share_of_the_motion_along_the_path": 0.92, "atoms_around_the_adatom_A": "Sb 0.00 0.00 0.00; Pt 0.00 1.54 -1.95; Pt 0.00 -1.54 -1.95; Pt 2.78 1.39 -2.00; Pt -2.78 1.39 -2.00; Pt 2.78 -1.39 -2.00; Pt -2.78 -1.39 -2.00; Pt 1.37 0.00 -3.92; Pt -1.37 0.00 -3.92"}}, "clean_surface": {"work_function_eV": {"r²SCAN+rVV10": 5.83, "PBEsol": 5.8, "RPBE": 5.51}, "top_layer's_d_band_centre_from_the_Fermi_level_eV": {"r²SCAN+rVV10": {"Pt": -2.22}}}, "free_atom": {"moment_muB": {"r²SCAN+rVV10": 3.0, "PBEsol": 3.0, "RPBE": 3.0}}, "run_times": ["r²SCAN+rVV10 relaxation of a bulk metal in the DFT code (1 atoms): 10 s on 8 vCPUs (AMD EPYC).", "r²SCAN+rVV10 relaxation of a clean slab (80 atoms): 942 s on 16 vCPUs (AMD EPYC).", "search for sites and paths on the learned potential PET-MAD-S v1.6.0 (81 atoms): 82 s on 8 vCPUs (Intel Xeon).", "r²SCAN+rVV10 single points that steer the search in the DFT code (81 atoms): 18 s on one H100.", "search for sites and paths on the learned potential PET-MAD-S v1.6.0, corrected to the DFT points so far, 2 runs (81 atoms): 167 to 172 s each on 8 vCPUs (AMD EPYC, Intel Xeon).", "r²SCAN+rVV10 points that settle a minimum, and its search for lower states, in the DFT code (81 atoms): 60 s on one H100.", "r²SCAN+rVV10 points that settle a saddle, and its search for lower states, in the DFT code (81 atoms): 65 s on one H100.", "r²SCAN+rVV10 single point of a clean slab, with the search for lower states, in the DFT code (80 atoms): 872 s on 16 vCPUs (AMD EPYC).", "r²SCAN+rVV10 states of a free atom in the DFT code (1 atoms): 58 s on 8 vCPUs (AMD EPYC).", "r²SCAN+rVV10 single points for the adatom's vibrations in the DFT code, 2 runs (81 atoms): 30 to 38 s each on one H100.", "PBEsol relaxation of a bulk metal in the DFT code (1 atoms): 7 s on 8 vCPUs (AMD EPYC).", "PBEsol relaxation of a clean slab, 2 runs (80 atoms): 21 to 359 s each on 16 vCPUs (AMD EPYC).", "PBEsol single point of a clean slab, with the search for lower states, in the DFT code (80 atoms): 288 s on 16 vCPUs (AMD EPYC).", "PBEsol states of a free atom in the DFT code (1 atoms): 12 s on 8 vCPUs (AMD EPYC).", "PBEsol points that settle a minimum, and its search for lower states, in the DFT code (81 atoms): 51 s on one H100.", "PBEsol points that settle a saddle, and its search for lower states, in the DFT code (81 atoms): 44 s on one H100.", "RPBE relaxation of a bulk metal in the DFT code (1 atoms): 8 s on 8 vCPUs (AMD EPYC).", "RPBE relaxation of a clean slab, 2 runs (80 atoms): 20 to 306 s each on 16 vCPUs (AMD EPYC).", "RPBE single point of a clean slab, with the search for lower states, in the DFT code (80 atoms): 298 s on 16 vCPUs (AMD EPYC).", "RPBE states of a free atom in the DFT code (1 atoms): 14 s on 8 vCPUs (AMD EPYC).", "RPBE points that settle a minimum, and its search for lower states, in the DFT code (81 atoms): 31 s on one H100.", "RPBE points that settle a saddle, and its search for lower states, in the DFT code (81 atoms): 32 s on one H100."]}